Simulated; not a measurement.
{"formula": "La3Ir8Sn", "space_group": "R3m", "property": "Bader charges", "method": {"name": "r²SCAN, with Bader's analysis of the density", "program": "our DFT code", "known_error": "In our tests on over 100 crystals, our DFT code's and VASP's mean charges of an element differed by 0.01 e in the median, and by about 0.3 e at most, in perchlorates, where our DFT code's match a calculation with all the electrons."}, "notes": ["Sites are numbered by element in the order of the structure's list, and are given only where an element's atoms differ by 0.05 e or more.", "A Bader charge is not an oxidation state: in a salt it's usually smaller, and in an alloy it also counts how the atoms share the space.", "Our own script averages the atoms' charges, and gives any maximum of the density on a bond between two like atoms of a non-metal or metalloid to those atoms.", "Electrons between the atoms, as in an electride, count as an atom's unless the density has a maximum there.", "The values leave out spin–orbit coupling."], "structure": {"cell": {"a": 5.434, "c": 26.398}, "sites": [["La", "3a", 0, 0, 0], ["La", "3a", 0, 0, 0.1274], ["La", "3a", 0, 0, 0.5081], ["Ir", "3a", 0, 0, 0.3133], ["Ir", "3a", 0, 0, 0.8139], ["Ir", "9b", 0.166, 0.834, 0.8987], ["Ir", "9b", 0.1672, 0.8328, 0.3969], ["Sn", "3a", 0, 0, 0.6343]], "relaxed_in": "r²SCAN", "starting_structure": "a calculated one from the Alexandria database"}, "values": {"mean_charges_e": {"La": 1.51, "Ir": -0.65, "Sn": 0.66}, "charges_of_unlike_sites_e": {"Ir1": -0.58, "Ir2": -0.69, "Ir3": -0.63, "Ir4": -0.68}, "mean_basin_volumes_Å3": {"La": 18.5, "Ir": 18.9, "Sn": 18.5}}, "ground_state": {"method": "r²SCAN", "program": "our DFT code", "energy_above_hull_meV_per_atom": 83, "magnetic_order": "none"}, "run_times": {"this_property": ["Our DFT code, r²SCAN single point with Bader charges (12 atoms, 500 k-points): 1.7 min on 4 vCPUs (Intel Xeon)."]}}